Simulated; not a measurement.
{"formula": "BaB6", "space_group": "Pm-3m", "property": "phonon-limited electrical resistivity", "method": {"name": "An attempt at harmonic phonons and their coupling to the electrons by linear response in r²SCAN, without spin–orbit coupling", "program": "dft", "known_error": "In our tests it gave 0.35 to 1.6 times the measured resistivities of 37 compounds, and typically 0.85 times."}, "caution": "The crystal's structure or ground state is in some doubt; see the notes after the results.", "structure": {"cell": {"a": 4.268}, "sites": [["Ba", "1a", 0, 0, 0], ["B", "6f", 0.2058, 0.5, 0.5]], "relaxed_in": "r²SCAN", "starting_structure": "a measured one from the Crystallography Open Database"}, "values": {"resistivity_300K_microohm_cm": null}, "ground_state": {"method": "r²SCAN", "program": "dft", "energy_above_hull_meV_per_atom": 0, "magnetic_order": "none"}, "notes_on_the_results": {"notes": ["No value is given. On its mesh of k-points, and without spin–orbit coupling, r²SCAN gives it a gap of about 0.2 eV, so the linear response wasn't started. The crystal may be a semiconductor, or a semimetal whose small pockets that mesh misses.", "The remaining notes are on the crystal's structure and ground state.", "The ground state's bands, in r²SCAN, touch or overlap only slightly, and that functional can close a real gap."]}, "run_times": {"this_property": ["r²SCAN single point, 2 runs (7 atoms): 6 s (108 k-points) and 8 s (500 k-points) on 4 vCPUs (AMD EPYC).", "r²SCAN relaxation, 2 runs (7 atoms, 4 steps): 5 s (500 k-points) and 10 s (256 k-points) on 4 vCPUs (AMD EPYC).", "Together these used 1.9 vCPU-minutes."]}}